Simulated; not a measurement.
{"formula": "NbMnAu2", "space_group": "P4/mmm", "property": "altermagnetism and spin splitting", "method": {"name": "r²SCAN", "program": "dft", "known_error": "Its classing of a given order agreed with a second analysis for all 137 antiferromagnets in our tests, so it is as sure as the calculated order and structure."}, "notes": ["In the calculated order, spins are opposed in all of the Mn–Mn pairs at 2.89 Å and in none at 4.09 Å. The real crystal's pattern can be another.", "The values leave out spin–orbit coupling.", "The remaining notes are on the crystal's structure and ground state.", "r²SCAN can give a metal moments that are too large, or that the real one lacks, and can choose the wrong order."], "structure": {"cell": {"a": 2.894, "c": 8.035}, "sites": [["Nb", "1a", 0, 0, 0], ["Mn", "1b", 0, 0, 0.5], ["Au", "2h", 0.5, 0.5, 0.2599]], "relaxed_in": "r²SCAN", "starting_structure": "a calculated one from the Alexandria database"}, "values": {"is_altermagnet": false, "largest_spin_moment_within_a_sphere_μB": 4.19}, "ground_state": {"method": "r²SCAN", "program": "dft", "energy_above_hull_meV_per_atom": 67, "magnetic_order": "antiferromagnetic"}, "notes_on_the_results": {"notes": ["It isn't an altermagnet, since a translation takes one spin's atoms to the other's, which makes the two spins' bands the same at every k-point. None of the orders that were searched is one."]}}